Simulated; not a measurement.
{"formula": "Y2CS", "space_group": "P6_3/mmc", "property": "relaxed structure and formation energy", "method": {"name": "r²SCAN", "program": "dft", "known_error": "On compounds other than oxides and halides in our tests, it missed measured formation enthalpies by 0.06 eV per atom and volumes by 1.6% on average. Its competing phases and elements may have used any of our builds. Put on one zero, their energies agreed within 0.13 meV per atom in nine of ten, but about one magnetic run in fifty ended in another state."}, "notes": ["A learned potential took the relaxation's first steps, and DFT finished it. No distortion of lower symmetry was looked for, except any that an order of spins or orbitals brings, so the crystal may be unstable against one.", "The hull is built from a list of measured and predicted phases of these elements, in the same method. Most of those were relaxed by a learned potential and then loosely by DFT, which in a few left the potential's cell as it was.", "In our tests the cohesive energies of 22 transition metals missed by 0.4 eV per atom on average, and a compound carries its elements' errors in proportion.", "The formation energy is relative to hcp Y (ferromagnetic in r²SCAN, unlike the real metal; the moments lower that metal by about 40 meV per Y atom), graphite and orthorhombic S₈."], "caution": "Some of these results are doubtful; see the notes after them.", "values": {"formation_energy_eV_per_atom": -1.512, "energy_above_hull_meV_per_atom": 28, "cohesive_energy_eV_per_atom": 6.21, "band_gap_eV": 0.33, "gap_is_direct": false, "least_direct_gap_eV": 0.58, "density_g_per_cm3": 4.79, "volume_Å3_per_atom": 19.22, "magnetic_order": "none", "dimensions_of_bonding": 3, "is_polar": false, "nearest_neighbours_Å": {"Y–C": 2.53, "Y–S": 2.85}, "neighbours": {"Y": "3 C at 2.53 Å, 3 S at 2.85 Å and 3 Y at 3.43 Å [YC₃S₃ octahedron, angles 81 to 94°]", "C": "6 Y at 2.53 Å", "S": "6 Y at 2.85 Å"}, "lowest_mixture_of_other_formulas": [{"formula": "Y3CS2", "space_group": "C2/m", "share_of_atoms": 0.625, "formation_energy_eV_per_atom": -1.829, "structure_is_by_analogy": true}, {"formula": "Y6C3S2", "space_group": "C2/m", "share_of_atoms": 0.229, "formation_energy_eV_per_atom": -1.234, "structure_is_from": "Alexandria"}, {"formula": "Y3C4", "space_group": "P4/mnc", "share_of_atoms": 0.146, "formation_energy_eV_per_atom": -0.475, "structure_is_from": "the Materials Project"}], "energy_above_that_mixture_meV_per_atom": -16}, "structure": {"cell": {"a": 3.711, "c": 12.898}, "sites": [["Y", "4f", "1/3", "2/3", 0.6039], ["C", "2a", 0, 0, 0], ["S", "2c", "1/3", "2/3", 0.25]], "relaxed_in": "r²SCAN", "before_relaxation": {"source": "a calculated one from the Open Quantum Materials Database", "space_group": "P6_3/mmc", "cell": {"a": 3.714, "c": 12.919}, "sites": [["Y", "4f", "1/3", "2/3", 0.6041], ["C", "2a", 0, 0, 0], ["S", "2c", "1/3", "2/3", 0.25]]}}, "notes_on_the_results": {"notes": ["With a gap as narrow as this crystal's, r²SCAN can put the wrong valley lowest, as it does in Ge.", "Through its 3 C and 3 S, Y shares a face with 1 Y, edges with 9 Y, and corners with 9 Y (Y–C/S–Y 136 to 180°).", "The crystal lies 28 meV per atom above another structure of this formula, one from Alexandria in space group R-3m. That structure has a formation energy of −1.540 eV per atom and 19.1 Å³ per atom, and is listed with 4 atoms in its primitive cell. On its own mesh of k-points, that structure's gap is 0.1 eV in r²SCAN (a full calculation, which looks between those k-points, may find it up to 1 eV narrower, or closed).", "No moments survive from a start with parallel spins.", "The band gap is indirect, from Γ to M. The least direct gap lies at M.", "In r²SCAN, a gap as narrow as this crystal's is often half the real one, or less."]}, "run_times": {"relaxation_and_ground_state": ["The learned potential PET-MAD, first guess at the structure, which DFT may not use (8 atoms): 9 s on 4 vCPUs (AMD EPYC).", "r²SCAN single point, 5 runs (8 atoms): from 5 s (98 k-points, light settings) to 10 s (72 k-points, spin-polarised) on 4 vCPUs (AMD EPYC), summing to 36 s.", "r²SCAN relaxation (8 atoms, 192 k-points, 5 steps): 13 s on 4 vCPUs (AMD EPYC).", "r²SCAN single point with band energies, 2 runs (8 atoms, 243 k-points): 7 s (bands at 19 k-points) and 12 s (bands at 101 k-points) on 4 vCPUs (AMD EPYC).", "Together these used 5.1 vCPU-minutes."]}}